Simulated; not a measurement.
{"formula": "LiMgBeH5", "space_group": "C2/c", "property": "Bader charges", "method": {"name": "r²SCAN, with Bader's analysis of the density", "program": "our DFT code", "known_error": "In our tests on over 100 crystals, our DFT code's and VASP's mean charges of an element differed by 0.01 e in the median, and by about 0.3 e at most, in perchlorates, where our DFT code's match a calculation with all the electrons."}, "notes": ["A Bader charge is not an oxidation state: in a salt it's usually smaller, and in an alloy it also counts how the atoms share the space.", "Our own script averages the atoms' charges, and gives any maximum of the density on a bond between two like atoms of a non-metal or metalloid to those atoms.", "The remaining notes are on the crystal's structure and ground state.", "The gap in r²SCAN is typically 20 to 30% too narrow, by our tests."], "structure": {"cell": {"a": 6.361, "b": 7.64, "c": 6.585, "beta": 114.79}, "sites": [["Li", "4e", 0, 0.3359, 0.25], ["Mg", "4a", 0, 0, 0], ["Be", "4e", 0, 0.6661, 0.25], ["H", "4e", 0, 0.1014, 0.25], ["H", "8f", 0.102, 0.2303, 0.6318], ["H", "8f", 0.1683, 0.4524, 0.9032]], "relaxed_in": "r²SCAN", "starting_structure": "a calculated one from the Alexandria database"}, "values": {"mean_charges_e": {"Li": 0.91, "Mg": 1.68, "Be": 1.64, "H": -0.84}, "mean_basin_volumes_Å3": {"Li": 3.9, "Mg": 5.6, "Be": 2.1, "H": 12.2}}, "ground_state": {"method": "r²SCAN", "program": "our DFT code", "energy_above_hull_meV_per_atom": 16, "magnetic_order": "none"}, "run_times": {"this_property": ["Our DFT code, r²SCAN single point with Bader charges (16 atoms, 288 k-points): 4 s on 16 vCPUs (Intel Xeon)."]}}